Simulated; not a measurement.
{"formula": "Ti3Nb2B6", "space_group": "Cmmm", "property": "plasma frequency and Fermi velocity", "method": {"name": "r²SCAN", "program": "The DFT code and BoltzTraP2 26.3.1", "known_error": "In our tests on 28 metals, its plasma frequencies missed the measured ones by 13% in the median and were mostly too high, most of all in the magnets Fe and FeSn, at 1.7 and 2.6 times the measured."}, "notes": ["BoltzTraP2 interpolated the bands from 417 irreducible k-points. The sums over the Fermi surface are at 300 K, without spin–orbit coupling. The plasma frequency is Drude's, unscreened. All electrons are taken to have one mean free path λ, which isn't calculated. Correlations that make electrons heavier are left out."], "structure": {"cell": {"a": 3.073, "b": 22.567, "c": 3.275}, "sites": [["Ti", "2a", 0, 0, 0], ["Ti", "4i", 0, 0.3875, 0], ["Nb", "4j", 0, 0.1926, 0.5], ["B", "4i", 0, 0.272, 0], ["B", "4j", 0, 0.0797, 0.5], ["B", "4j", 0, 0.4611, 0.5]], "relaxed_in": "r²SCAN", "starting_structure": "a calculated one from the Open Quantum Materials Database"}, "values": {"plasma_frequency_eV": 4.13, "rms_fermi_velocity_1e5_m_per_s": 4.71, "resistivity_times_mean_free_path_1e-16_ohm_m2": 14.6, "lowest_plasma_frequency_eV": 2.97, "highest_plasma_frequency_eV": 5.31, "resistivity_times_mean_free_path_along_best_axis_1e-16_ohm_m2": 8.87, "resistivity_times_mean_free_path_along_worst_axis_1e-16_ohm_m2": 28.2}, "ground_state": {"method": "r²SCAN", "program": "dft", "energy_above_hull_meV_per_atom": 0, "magnetic_order": "none"}, "notes_on_the_results": {"notes": ["The plasma frequency is 5.31 eV along a, 3.75 along c and 2.97 along b, with a root mean square of 4.13. On their own k-mesh, these sums have 0.30 states per eV and atom at the Fermi level.", "The resistivity times λ is 8.87 × 10⁻¹⁶ Ω m² along a, 17.3 along c and 28.2 along b, with a harmonic mean of 14.6."]}, "run_times": {"this_property": ["r²SCAN single point with band energies, 3 runs (11 atoms, 560 k-points): from 7 s (bands at 320 k-points) to 11 s (bands at 417 k-points) on 16 vCPUs (AMD EPYC), summing to 27 s.", "BoltzTraP2, band interpolation and Boltzmann transport, 2 runs (11 atoms, 6 bands): 4 s (128 irreducible k-points) and 4 s (417 irreducible k-points) on 4 vCPUs (Intel Xeon).", "Together these used 7.7 vCPU-minutes."]}}